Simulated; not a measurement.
{"fragment": "Al(EtCp)(CH3)2", "formula": "AlC9H15", "abbreviations": {"EtCp": "ethylcyclopentadienyl, C7H9"}, "face": "CoAl(110)", "about": "Part of a network of reactions for the thermal atomic layer deposition of CoAl on itself. The slab was cut from the crystal at rev-vdW-DF2's lattice (a = 2.839 Å), and is 6.2 Å thick, with its lowest 50% of atoms held and Al and Co outermost. It's the face that NiAl and RhAl have lowest in rev-vdW-DF2, and its surface energy is 5% above that of CoAl's own lowest, (210), at the middle of the film's range of chemical potentials. In rev-vdW-DF2's tests of this slab with Cl, CO and an adatom, a finer k-mesh than the energies' moved an energy of adsorption by up to 0.02 eV (0.8%), a wider cell (where the site was the same) by 0.006 eV (0.3%), and more held layers by 0.04 eV (1.9%), where the percentages are of those energies' mean size. The clean slab has no moment in rev-vdW-DF2, but r²SCAN+rVV10 has a magnetic state that is 41 meV an atom lower, which isn't used.", "method": "Plane-wave PAW DFT. rev-vdW-DF2 made the structures and vibrations, from starts that learned potentials proposed, and r²SCAN+rVV10, optB88-vdW and RPBE are single points on those structures. optB88-vdW is close kin to rev-vdW-DF2, so their agreement shows little, and RPBE has no dispersion, so it binds large fragments too weakly. A star marks what is adsorbed. Each fragment is alone in its cell on a clean face, where a film that grows is crowded and rough. Energies are electronic, with no zero-point energy unless they say so. The slab is Al56Co56, with its lowest 56 atoms held, in a cell of 1.60 nm² by 25 Å, with a dipole correction. Its k-mesh is 2×2 shifted for structures and 2×2 shifted for energies, which are extrapolated from a Gaussian smearing of 0.2 eV. Each energy had a search for lower electronic states. rev-vdW-DF2's also tested for a magnet, and the other methods have spin only where it found one. Free molecules and solids were relaxed in rev-vdW-DF2 too, in cells and meshes of their own, and each method has one cutoff for them and the slab. Atoms count as bonded within 1.22 times the sum of their covalent radii plus 0.1 Å, and hollows of different stacking aren't told apart. Wavenumbers are with the slab held still, so by the reduced mass the stretch of a bond to one of its atoms is too low, by up to about half where that atom is much the lighter.", "search": "The learned potential PET-MAD relaxed 112 starts, which were made by docking it at random sites. It then tried 96 changes to the lowest. Another learned potential relaxed 144 more starts. DFT relaxed 5 of the proposed structures. Its state came from none of those searches' starts, but from a second search or a saddle's descent.", "known_errors": ["Against 9 binding energies of H, O and small molecules on Ru, Rh and Ir, derived from measurements, the mean absolute error was 0.33 eV (29% of the mean size) in rev-vdW-DF2, 0.49 (43%) in r²SCAN+rVV10, 0.33 (29%) in optB88-vdW and 0.29 (25%) in RPBE. In rev-vdW-DF2, all of them were too strong. RPBE's error is mostly that of NH₃ and two alkanes, which it binds too weakly or not at all. In rev-vdW-DF2, 7 differences between them of over 0.2 eV (0.61 on average) were 25% off, and 100% had the right sign. So rev-vdW-DF2 missed our pass mark (0.2 eV and 25%, with differences under 50% off and 85% right in sign). Trends between faces are barely tested. No measured case had a halogen, a precursor or a large ligand, or was on Mo or a compound.", "In all 26 whole reactions that were checked against tabulated enthalpies (of metal halides, carbonyls and RuO₄), all four methods put the way from the gaseous precursor to the film too far uphill, by a mean 1.6 to 1.9 eV a molecule (47% to 57% of the mean size). Their spread doesn't show this error, and how it's shared among the steps is unknown.", "A random 75 early fragments were searched again, about three times as hard and from another seed. In rev-vdW-DF2 that found a state over 0.1 eV lower (3% of a mean formation energy) in 6 of them, by at most 0.8 eV. The larger ones among them had had about 50 to 65 starts on PET-MAD, where later ones have 112."], "first_starts_that_became_something_else_on_PET-MAD": {"Al(EtCp)(CH3)* + CH3*": 20, "Al(CH3)2* + (EtCp)*": 8, "Al(cyclo[C(CH2CH3)CHCCHCH])(CH3)2* + H*": 2}, "adsorption_energy_eV": {"reaction": "Al(EtCp)(CH3)2(g) → Al(EtCp)(CH3)2*", "rev-vdW-DF2": -2.97, "r²SCAN+rVV10": -3.51, "optB88-vdW": -2.69, "RPBE": -0.59, "range": "2.92 eV, 120% of their mean size (0.82 eV without RPBE)", "signs": "agree"}, "formation_energy_eV": {"reaction": "Al(solid) + 9 CH4(g) → Al(EtCp)(CH3)2* + 10.5 H2(g)", "rev-vdW-DF2": 5.23, "r²SCAN+rVV10": 5.69, "optB88-vdW": 5.31, "RPBE": 8.75, "range": "3.52 eV, 56% of their mean size (0.46 eV without RPBE)", "signs": "agree"}, "desorption": {"about": "Whole, by detailed balance with an ideal gas, assuming that every collision sticks with no barrier, on 15 sites a nm². It may react sooner. The adsorbate's atoms vibrate harmonically on a rigid slab, with imaginary modes and those under 50 cm⁻¹ raised to that, which understates the entropy of what is loosely bound.", "°C": [200, 300, 400], "rev-vdW-DF2_zero_point_change_on_adsorbing_eV": -0.04, "free_energy_of_adsorption_at_10_Pa_eV": {"rev-vdW-DF2": [-1.33, -0.98, -0.63], "r²SCAN+rVV10": [-1.88, -1.52, -1.17], "optB88-vdW": [-1.05, -0.7, -0.35]}, "log10_rate_constant_per_s": {"rev-vdW-DF2": [-10.4, -4.8, -1.0], "r²SCAN+rVV10": [-16.2, -9.6, -5.1], "optB88-vdW": [-7.4, -2.4, 1.1], "range": [8.8, 7.2, 6.2]}, "unbound_at_this_structure_or_too_weakly_bound_for_a_rate_in": ["RPBE"]}, "in_rev-vdW-DF2": {"bonded": "Al to 2 Al and 2 Co; C to 1 Co (×3); C to 1 Al; C to 1 Al and 1 Co (×2)", "bonds_to_the_slab_Å": {"Al1–Co(s)": [2.42, 2.48], "Al1–Al(s)": [2.56, 3.0], "C6–Co(s)": [2.13], "C17–Co(s)": [2.09], "C18–Al(s)": [2.25], "C20–Co(s)": [2.07], "C22–Co(s)": [2.07], "C22–Al(s)": [2.48], "C24–Co(s)": [2.1], "C24–Al(s)": [2.43]}, "own_bonds_Å": {"Al1–C2": 1.97, "Al1–C6": 2.25, "C10–C14": 1.52, "C14–C17": 1.52, "Al1–C18": 2.21, "C17–C18": 1.53, "C18–C20": 1.52, "C20–C22": 1.44, "C17–C24": 1.45, "C22–C24": 1.5}, "bader_charge_e": -0.66, "bader_charges_e": {"Al1": 2.02, "C2": -0.69, "C6": -0.51, "C10": 0.02, "C14": 0.05, "C17": -0.14, "C18": -0.7, "C20": -0.2, "C22": -0.25, "C24": -0.28}, "work_function_eV": {"clean": 5.01, "with_it": 4.3}, "d_band_centre_of_the_bonded_atoms_when_clean_eV": -0.72, "largest_move_of_a_slab_atom_Å": 0.21, "wavenumbers_cm-1": "73 93 99 111 126 137 156 171 187 195 213 224 253 259 281 304 323 351 373 394 447 516 562 597 622 626 653 662 704 724 751 803 839 853 907 934 948 955 967 1009 1033 1042 1083 1146 1170 1174 1220 1241 1252 1281 1305 1331 1334 1368 1383 1394 1402 1420 1424 1428 2693 2812 2844 2867 2869 2917 2943 2950 2967 2994 3001 3012 3022 3028 3037", "poses_and_their_eV_above_it_on_the_structures_mesh": [["Al to 2 Al and 2 Co; C to 1 Co (×3); C to 1 Al; C to 1 Al and 1 Co (×2)", 0.0], ["Al to 2 Al and 2 Co; C to 1 Co (×4); C to 1 Al and 1 Co; C to 1 Al", 0.28]], "structure_Å": "Al1 0.00 0.00 1.83; C2 1.03 -0.21 3.50; H3 1.71 0.65 3.63; H4 1.66 -1.11 3.45; H5 0.40 -0.29 4.40; C6 -1.44 -1.72 2.05; H7 -1.58 -0.97 2.87; H8 -0.75 -2.48 2.46; H9 -2.44 -2.19 2.04; C10 -5.25 0.98 2.85; H11 -5.70 0.34 3.63; H12 -5.69 0.63 1.89; H13 -5.59 2.01 3.01; C14 -3.73 0.83 2.86; H15 -3.49 -0.22 2.65; H16 -3.37 1.02 3.89; C17 -2.92 1.75 1.95; C18 -1.40 1.69 2.15; H19 -1.19 1.44 3.22; C20 -0.91 3.10 1.87; H21 0.00 3.43 2.37; C22 -2.05 3.99 1.80; H23 -2.05 4.96 2.30; C24 -3.29 3.15 1.81; H25 -4.19 3.54 2.30; Al(s) -1.14 1.31 -0.05; Al(s) 1.21 -1.98 -0.07; Co(s) 1.20 0.49 -0.21; Co(s) -1.16 -1.21 0.00; Co(s) -3.47 2.16 -0.03; Co(s) -1.16 3.78 -0.06; Al(s) -3.50 4.64 -0.09"}, "doubts": ["Some of these results are doubtful; see the notes after them."], "notes_on_the_results": {"doubts": ["It has a ring that lies on the slab, and holds its Al by only one carbon, so it's well on the way to splitting.", "In DFT 3 of its 5 starts didn't stay whole, and the lowest of those became Al(EtCp)(CH3)* + CH3*, so this minimum may be a high and short-lived one, whose energy is no guide to how strongly the face binds it."]}, "run_times": ["a search for a fragment's poses with the learned potential PET-MAD (137 atoms): 1,293 s on 16 vCPUs (AMD EPYC).", "relaxations with a learned potential, and not DFT (137 atoms): 27 s on one shared H100.", "rev-vdW-DF2 relaxation of a slab, 6 runs (112 to 137 atoms): 90 to 558 s each on 16 vCPUs (AMD EPYC, AMD EPYC 9755, Intel Xeon).", "rev-vdW-DF2 single point on a slab, with a search for lower electronic states, 3 runs (112 to 137 atoms): 39 to 1,144 s each on 16 vCPUs (AMD EPYC, AMD EPYC 9755).", "r²SCAN+rVV10 single point on a slab, with a search for lower electronic states, 2 runs (112 to 137 atoms): 229 to 453 s each on 16 vCPUs (AMD EPYC, AMD EPYC 9755).", "optB88-vdW single point on a slab, with a search for lower electronic states, 2 runs (112 to 137 atoms): 59 to 98 s each on 16 vCPUs (AMD EPYC, AMD EPYC 9755).", "RPBE single point on a slab, with a search for lower electronic states, 2 runs (112 to 137 atoms): 37 to 95 s each on 16 vCPUs (AMD EPYC, AMD EPYC 9755).", "rev-vdW-DF2 force constants of an adsorbate by finite differences in the DFT code, 5 runs (137 atoms): 1,313 to 1,778 s each on 16 vCPUs (AMD EPYC 9755, Intel Xeon 6975P-C)."]}